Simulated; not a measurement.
{"formula": "Ca3Cu2Ge4", "space_group": "C2/m", "property": "Bader charges", "method": {"name": "r²SCAN, with Bader's analysis of the density", "program": "our DFT code", "known_error": "In our tests on over 100 crystals, our DFT code's and VASP's mean charges of an element differed by 0.01 e in the median, and by about 0.3 e at most, in perchlorates, where our DFT code's match a calculation with all the electrons."}, "notes": ["Sites are numbered by element in the order of the structure's list, and are given only where an element's atoms differ by 0.05 e or more.", "A Bader charge is not an oxidation state: in a salt it's usually smaller, and in an alloy it also counts how the atoms share the space.", "Our own script averages the atoms' charges, and gives any maximum of the density on a bond between two like atoms of a non-metal or metalloid to those atoms.", "Electrons between the atoms, as in an electride, count as an atom's unless the density has a maximum there."], "values": {"mean_charges_e": {"Ca": 1.42, "Cu": -0.46, "Ge": -0.83}, "charges_of_unlike_sites_e": {"Ge1": -0.87, "Ge2": -0.8}, "mean_basin_volumes_Å3": {"Ca": 14.4, "Cu": 19.9, "Ge": 27.1}}, "structure": {"cell": {"a": 11.271, "b": 4.088, "c": 8.405, "beta": 98.8}, "sites": [["Ca", "2a", 0, 0, 0], ["Ca", "4i", 0.3364, 0, 0.3373], ["Cu", "4i", 0.3915, 0, 0.7187], ["Ge", "4i", 0.0566, 0, 0.3861], ["Ge", "4i", 0.2822, 0, 0.933]], "relaxed_in": "r²SCAN", "starting_structure": "a calculated one from the Alexandria database"}, "ground_state": {"method": "r²SCAN", "program": "our DFT code", "energy_above_hull_meV_per_atom": 3, "magnetic_order": "none"}, "run_times": {"this_property": ["Our DFT code, r²SCAN single point with Bader charges (9 atoms, 480 k-points): 12 s on 16 vCPUs (AMD EPYC)."]}}